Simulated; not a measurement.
{"formula": "BaF2", "space_group": "Fm-3m", "property": "point defect", "of": {"defect": "interstitial F"}, "method": {"name": "r²SCAN supercell at one k-point, searched from several starting structures in PBEsol, corrected for its size, and set against HSE06's band edges", "program": "VASP 6.6.1, with our DFT code for the band edges and the permittivity, and pydefect 0.10.1 for the correction", "known_error": "This sort of defect wasn't checked systematically, but donors' levels deeper than 0.1 eV were 0.4 eV from measured ones on average, and anion vacancies' 0.6 eV; formation energies were 0.5 eV off for Schottky and Frenkel pairs, nearly all in halides, and a like calculation of neutral oxygen vacancies was 0.8 eV off."}, "notes": ["Charges from +1 to −1 were calculated, in a supercell of 48 atoms whose images lie 10.7 Å apart. There, at one mean-value k-point, away from Γ, VASP relaxed seven defect structures with PBEsol, and then, with r²SCAN, the best at each charge that the defect held. A relaxation stops, often at its first step in the second functional, once it is predicted to gain under 4 meV more in the first or 8 meV in the second, and that gain is counted. One that runs out of steps may have up to 50 meV left. The size correction (after Kumagai and Oba) uses a static permittivity of 7.7.", "Each charge's spin was chosen at a k-point that splits degenerate levels, and in PBEsol unless another came close there, so a higher one may be the true one. Only the nearest neighbours are listed, so longer bonds may be left out. HSE06 often makes so wide a gap too narrow, by a few tenths of an eV or, in the widest, by over 2 eV, so levels may lie further from one edge or both than is given, and one just inside the true gap may be missed. The edges' error also passes into the formation energies of charged states, and of those with a shallow or localised carrier.", "The remaining notes are on the crystal's structure and ground state.", "The gap of a halide in r²SCAN is typically 25 to 35% too narrow, by our tests."], "caution": "Some of these results are doubtful; see the notes after them.", "values": {"host_band_gap_eV": 8.77, "stable_charges": [0, -1], "further_charges_may_be_stable": true, "transition_levels": [{"charges": "0/-1", "above_valence_band_eV": 1.91, "below_conduction_band_eV": 6.85}], "formation_energy_with_fermi_level_at_valence_band_top_eV": {"0": 1.34, "-1": 3.25}, "formation_energy_with_fermi_level_in_mid_gap_eV": -1.13, "growth_for_these_energies": {"favours_the_defect": "most", "chemical_potentials_from_elements_at_0_K_eV": {"F": -1.09}, "in_equilibrium_with": ["F₂ gas at 1000 K and 1 bar"]}, "opposite_growth": {"chemical_potentials_from_elements_at_0_K_eV": {"F": -6.28}, "in_equilibrium_with": ["elemental Ba"], "adds_to_formation_energy_eV": 5.19}, "unpaired_electrons": {"0": 1, "-1": 0}, "capture_of_a_carrier": {"charge_before": 0, "captures": "electron", "zero_phonon_line_eV": 6.85, "relaxation_energy_eV": 1.26, "mean_phonon_energy_meV": 31, "huang_rhys_factor": 41.2, "classical_barrier_to_nonradiative_capture_eV": 6.19, "emission_peak_if_radiative_eV": 5.59, "emission_width_at_300_K_eV": 0.64}}, "structure": {"cell": {"a": 6.194}, "sites": [["Ba", "4a", 0, 0, 0], ["F", "8c", 0.25, 0.25, 0.25]], "relaxed_in": "r²SCAN", "starting_structure": "a measured one from the Crystallography Open Database"}, "ground_state": {"method": "r²SCAN", "program": "our DFT code", "energy_above_hull_meV_per_atom": 0, "magnetic_order": "none"}, "notes_on_the_results": {"notes": ["Aligned by the mean electrostatic potential, HSE06's valence-band top lies 1.02 eV below r²SCAN's, and its conduction-band bottom 0.39 eV above r²SCAN's, whose gap is 7.35 eV with the supercell's settings. Unless it is said below, a deep level stays put while those edges move, so its depth changes by that edge's shift.", "At a charge of −1, it has 8 F at 2.80 Å and 6 Ba at 2.94 to 2.98 Å. At a charge of 0, with one unpaired electron and 53% of the atoms' spin on one F, it has 8 F at 2.74 Å and 6 Ba at 3.05 to 3.11 Å. At a charge of +1, with two unpaired electrons, it has 8 F at 2.73 to 2.76 Å and 6 Ba at 3.05 to 3.10 Å.", "From its element at 0 K, whatever else that would form, it costs 1.09 eV less.", "At a charge of 0 the defect can capture an electron from the conduction-band bottom, which frees 6.85 eV. The atoms then move, by 3.6 amu^½ Å in mass-weighted distance, and give 1.26 eV to phonons, so the emission peaks at 5.59 eV. Of that relaxation, 0.64 eV is the correction for the cell's size, mostly for the ions' polarisation beyond it. The motion and its forces are only those within the cell. By the forces that set off that motion, the phonons' mean energy is 31 meV, and so the Huang–Rhys factor is 41. That makes the band 0.46 eV wide at half its height in the cold, and 0.64 eV at 300 K. The two states' parabolas cross 6.2 eV up, which is the classical barrier to capture without light. Any error in HSE06's gap passes into these energies. Stiff modes rule the phonons' mean energy, so the Huang–Rhys factor is a lower bound. In our tests in GaN, this method's emission peaks were 0.15 to 0.9 eV too low.", "At a charge of +1, but for the move of the valence-band top to HSE06's, holes are bound hardly more deeply than in the perfect crystal, if at all, and may lie on the host. So that charge isn't counted. Whether a charge more positive than 0 is stable isn't known, since that turns on an energy that this method can't give.", "These numbers aren't settled, and are only for information. With the Fermi level at the valence-band top, the formation energy came out at 0.54 eV at a charge of +1. Counted from the valence-band top, the runs put the level (+1/0) at 0.80 eV.", "F₂ is taken as no richer than at 1000 K and 1 bar, and all else is at 0 K. With the Fermi level less than 5.51 eV below the conduction-band bottom its energy is below zero, so it would form until it had pushed the Fermi level back."]}, "run_times": {"this_property": ["Our DFT code, r²SCAN single point (3 atoms, 6×6×6 k-mesh): 4 s on 4 vCPUs (AMD EPYC).", "Our DFT code, HSE06 single point with band energies (3 atoms, 5×5×5 k-mesh, bands at 2 k-points): 8 s on 16 vCPUs (AMD EPYC).", "Our DFT code, r²SCAN single point with band energies (3 atoms, 7×7×7 k-mesh, bands at 4 k-points): 4 s on 4 vCPUs (AMD EPYC).", "Our DFT code, r²SCAN DFPT Γ-point phonons, permittivity and Born charges with their ground state (3 atoms, 6×6×6 k-mesh, further k-points of its own for the field's response): 9 s on 4 vCPUs (AMD EPYC).", "pydefect, finite-size charge corrections, 10 runs: 2 to 3 s each on 4 vCPUs, summing to 24 s.", "Its runs, timed or not, include those on the perfect crystal, and any on an element, but not those behind its hull of competing phases."]}}